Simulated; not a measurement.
{"formula": "Sr2GaGeSe5", "space_group": "Cmc2_1", "property": "magnetic moments under pressure", "method": {"name": "r²SCAN+rVV10, from cells of slightly less and more volume with the shape and atoms relaxed, at 0 K", "program": "dft", "known_error": "In our tests of r²SCAN on three strongly magnetic metals, the net moment's fall with pressure was within 12% of the measured one in two of them, but three times too small in YFe₂, and in 29 crystals whose d ln m/d ln V was 1 or more, another meta-GGA found no magnetic order in half, and typically differed by a factor of two in the rest."}, "caution": "The crystal's structure or ground state is in some doubt; see the notes after the results.", "values": {"log_moment_slope_with_log_volume": null, "hydrostatic_bulk_modulus_GPa": null}, "structure": {"cell": {"a": 3.999, "b": 18.629, "c": 12.335}, "sites": [["Sr", "4a", 0, 0.1113, 0], ["Sr", "4a", 0, 0.1235, 0.3791], ["Ga", "4a", 0, 0.4339, 0.2341], ["Ge", "4a", 0, 0.2251, 0.6567], ["Se", "4a", 0, 0.0453, 0.6253], ["Se", "4a", 0, 0.2786, 0.0136], ["Se", "4a", 0, 0.3106, 0.305], ["Se", "4a", 0, 0.3546, 0.6861], ["Se", "4a", 0, 0.4978, 0.4001]], "relaxed_in": "r²SCAN+rVV10", "starting_structure": "a calculated one from the Alexandria database"}, "ground_state": {"method": "r²SCAN+rVV10", "program": "dft", "energy_above_hull_meV_per_atom": 79, "magnetic_order": "ferromagnetic", "kind_of_order_is_decided_in_this_method": false}, "notes_on_the_results": {"notes": ["Under pressure the cell's shape doesn't follow smoothly, so the numbers that follow may be far off, and don't count as results. With 2% less and more volume (steps of 0.02 in ln V), and the shape and atoms relaxed, in the same magnetic order, the pressure changes by +0.89 and −0.88 GPa, which is a bulk modulus of 44.4 GPa. Each 1% of volume changes a by −0.10%, b by 0.54% and c by 0.55%. The moments are too weak for a slope, at 0.032 μB per atom. From the squeezed cell to the stretched one, the integral of the spin density's size is 0.000, 0.032 and 0.000 μB per atom.", "The remaining notes are on the crystal's structure and ground state.", "The magnetic order is undecided, since the lowest states are too close to rank with confidence. DFT often gives a metal weak moments that the real one lacks, so this one's may not be real."]}, "run_times": {"this_property": ["r²SCAN+rVV10 relaxation in a fixed cell, 11 runs (18 atoms, 240 k-points, spin-polarised): from 3.5 min to 11 min (both of those: 5 steps) on 16 vCPUs (Intel Xeon), summing to 74 min."]}}